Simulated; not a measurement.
{"formula": "SrAu2In6", "space_group": "P4/mmm", "property": "orbital make-up of the electronic states", "method": {"name": "r²SCAN, with Löwdin's projections of the states", "program": "our DFT code", "known_error": "In our tests on 61 crystals, our DFT code and VASP agreed within 0.05 eV on a centre and 1 point on a share nine times in ten, but another choice of orbitals often changes a share by 10 to 60% of itself, and typically moves a centre by 0.1 eV, or by 0.3 for an early metal's d and 0.7 for a metal's p."}, "notes": ["Our DFT code projects the states on free atoms' orbitals, made orthogonal by Löwdin's method, and our own script averages over energy, so counts and shares are approximate.", "A shell's centre is the mean energy of the middle 80% of its filled states, over all its element's atoms, and its marks are the means around their 10% and 90% points. Its count includes its share of the bonds, so a formally empty shell has one too.", "Energies are from the Fermi level, and states are counted down to −12 eV, or −17 for In 5s and In 5p. A shell may have gaps between its marks, so its centre is a mean and needn't be a level. Weight in a distant band can pull a mark far out, and the centre too.", "Densities of states are of both spins, and are converged to about 5%, except beside narrow peaks and in dips. Those at the Fermi level are averaged over about 0.1 eV, so beside a steep edge they take in its tail.", "The rest of the states lies in shells that aren't named, such as most elements' outer s, or in no orbital, as between the atoms. Most metals' empty p shells aren't projected on, so their neighbours' counts and shares take in part of that weight.", "The empty d shell of Sr is projected on for the shares, and not for the counts.", "The d shell of Sr is wide enough to take in part of the neighbours' states, so its weight at the Fermi level can be too high.", "These states are calculated without spin–orbit coupling, which would split Au 5d and In 5p."], "values": {"filled_shells": {"Au 5d": {"electrons_per_atom": 9.7, "centre_eV": -4.82, "lower_mark_eV": -5.8, "upper_mark_eV": -3.5}, "In 5s": {"electrons_per_atom": 1.3, "centre_eV": -4.91, "lower_mark_eV": -8.7, "upper_mark_eV": -1.1}, "In 5p": {"electrons_per_atom": 1.9, "centre_eV": -3.56, "lower_mark_eV": -7.8, "upper_mark_eV": -0.5}}, "states_at_the_fermi_level_per_eV_per_atom": 0.43, "mean_states_per_eV_per_atom_in_ranges_from_the_fermi_level": {"−1.5 to 0 eV": 0.4, "−0.3 to 0 eV": 0.44, "0 to 0.3 eV": 0.45, "0 to 1.5 eV": 0.44}, "shares_at_the_fermi_level_percent": {"In 5p": 58, "In 5s": 18, "Sr 4d": 10, "Au 5d": 4, "the rest": 10}, "states_at_the_fermi_level_per_eV_per_atom_of_its_element": {"Sr 4d": 0.39, "Au 5d": 0.072, "In 5s": 0.12, "In 5p": 0.38}}, "structure": {"cell": {"a": 4.487, "c": 11.335}, "sites": [["Sr", "1a", 0, 0, 0], ["Au", "2h", 0.5, 0.5, 0.1193], ["In", "1b", 0, 0, 0.5], ["In", "1d", 0.5, 0.5, 0.5], ["In", "4i", 0, 0.5, 0.2763]], "relaxed_in": "r²SCAN", "starting_structure": "a calculated one from the Alexandria database"}, "ground_state": {"method": "r²SCAN", "program": "our DFT code", "energy_above_hull_meV_per_atom": 102, "magnetic_order": "none"}, "notes_on_the_results": {"notes": ["Within 1.5 eV of the Fermi level the density of states, per eV and atom and averaged over about 0.1 eV, is highest (0.47) at +0.85 eV. Within 1.5 eV of the Fermi level it is lowest (0.35) at −0.45 eV."]}, "run_times": {"this_property": ["Our DFT code, r²SCAN single point with density of states, 2 runs (9 atoms, 192 k-points, 1,350-point k-mesh for the density of states): 17 to 19 s each on 16 vCPUs (AMD EPYC).", "Of these, the runs added for the analysis of the shells (methods run: r²SCAN) used 5.1 vCPU-minutes.", "Of these, the runs added for the analysis of the Fermi level (methods run: r²SCAN) used 4.5 vCPU-minutes.", "A calculation may also rest on runs that weren't added for it."]}}